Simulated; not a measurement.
{"formula": "C2H8CaO6P2", "space_group": "C2/c", "property": "band gap", "method": {"name": "HSE06, without phonons or spin–orbit coupling, but for the values that name the coupling", "program": "dft"}, "notes": ["Coordinates of k are in the reciprocal axes of the conventional cell."], "values": {"band_gap_eV": 7.36, "gap_type": "indirect", "valence_top_at": "zone-boundary point k = (0.5, 0.5, 0)", "conduction_bottom_at": "Γ", "least_direct_gap_eV": 7.53, "least_direct_gap_at": "Γ", "band_gap_with_spin_orbit_eV": 7.36}, "structure": {"cell": {"a": 19.898, "b": 5.556, "c": 7.246, "beta": 108.25}, "sites": [["Ca", "4e", 0, 0.127, 0.25], ["H", "8f", 0.1021, 0.2922, 0.6336], ["H", "8f", 0.1797, 0.3183, 0.2742], ["H", "8f", 0.1986, 0.0864, 0.1309], ["H", "8f", 0.2269, 0.3851, 0.1071], ["C", "8f", 0.1851, 0.2763, 0.1327], ["P", "8f", 0.103, 0.3263, 0.9459], ["O", "8f", 0.0448, 0.1809, 0.9861], ["O", "8f", 0.0875, 0.4057, 0.4186], ["O", "8f", 0.1172, 0.2087, 0.7627]], "relaxed_in": "r²SCAN+rVV10", "starting_structure": "a calculated one from the Materials Project"}, "ground_state": {"method": "r²SCAN+rVV10", "program": "dft", "energy_above_hull_meV_per_atom": 22, "band_gap_eV": 6.14, "magnetic_order": "none"}, "notes_on_the_results": {"notes": ["Spin–orbit coupling doesn't change the gap in r²SCAN on this structure, and so is taken not to change HSE06's."], "on_the_method": {"known_error": "In our tests on 19 crystals other than halides to which it gave over 6 eV, HSE06 missed the measured gap, mostly an edge of absorption, by 0.65 eV on average, and was usually too narrow."}}, "run_times": {"this_property": ["HSE06 single point with band energies (38 atoms, 15 k-points, bands at 6 k-points): 25 s on 16 vCPUs (AMD EPYC).", "r²SCAN single point (38 atoms, 24 k-points): 16 s on 4 vCPUs (AMD EPYC).", "r²SCAN single point (38 atoms, 135 k-points): 13 s on 16 vCPUs (AMD EPYC).", "r²SCAN single point with band energies, 2 runs (38 atoms, 24 k-points): 11 s (bands at 23 k-points) and 12 s (bands at 67 k-points) on 16 vCPUs (AMD EPYC).", "r²SCAN+SOC single point with band energies (38 atoms, 24 k-points, with a search for the band edges over many further k-points): 25 s on 16 vCPUs (AMD EPYC).", "Together these used 24 vCPU-minutes.", "Of these, the runs added for a study of the band edges with spin–orbit coupling (methods run: r²SCAN, r²SCAN+SOC) used 17 vCPU-minutes.", "A calculation may also rest on runs that weren't added for it."]}}